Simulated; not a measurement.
{"material": "Ni(111) on TiO₂(001) (brookite structure)", "family": "metal films on oxides and halides", "design": {"metal": "Ni(111)", "substrate": "brookite-TiO2(001)"}, "interface": "Ni(111) on TiO₂(001) (brookite structure)", "metal_structure": "fcc", "model": "A clean film on a clean face, at 0 K. It is strained to a common cell with at least six of its atoms to a layer, and never to a smaller one or a multiple of that, even where the two lattices match, so it usually meets the face at many different sites. The work of adhesion is the work to part them, or twice the metal's surface energy if that is less. The contact angle follows from it by the Young–Dupré equation.", "method": "r²SCAN+rVV10 with PAW at 450 eV, in the DFT code. The learned potential PET-MAD searched for the face's reconstruction and the film's placing, and DFT relaxed the lowest that it found, with the ceramic's lower half held and the film's outer layers rigid. There is no dipole correction. Each material's crystal and surface energy, and an insulator's band edges, were calculated once beforehand, and aren't among this design's timed runs.", "check_against_measurements": {"summary": "The work of adhesion was compared with published wetting, mostly read at second hand (Harding 1970, Ogino 1973, Li 1992, Gladkikh 2015, and others). Nearly all is of liquid drops, whose works were divided by 0.78, the median ratio of the liquids' measured tensions to the calculated surface energies. On 46 pairs, changes were 0.73 J/m² off, against 0.84 for predicting none, but changes of substrate alone were no better than predicting none, and Fe, Co and Ni on silica came out about 1 J/m² too low. So the least change is supported only for a change of metal. A single contact angle, fitted to all pairs, does better, at 0.60. Pairs that reacted in the laboratory were left out, though some are allowed here, such as Ti on MgO. The angle was not scored, and the height and the barrier are unchecked. Three pairs that were found later, on Y₂O₃ and BaTiO₃, were missed by 0.4 to 0.6 J/m², and leave those figures nearly as they are. Only 16 of the listed crystals were compared, so the rest are unchecked, as are films of Sb, Bi and compounds.", "properties": {"work of adhesion": {"bar": "missed, with an error in a change of 0.73 J/m² where at most 0.45 was allowed, and 73% of signs right where 80% were needed", "least_change_taken_as_resolved": "0.8 J/m²"}}, "failed": {"a work of adhesion's change between two substrates": "an error in a change of 0.68 J/m², against a bar of 0.45 and 0.60 for predicting no change"}}, "warnings": ["A barrier below about 1 eV may be no barrier at all, since r²SCAN's Fermi level stops near its own conduction edge, which lies up to 0.8 eV below HSE06's.", "The pair was screened for reactions by a potential with no spin, which can miss this metal's.", "There is no Hubbard U, and no spin unless the metal is a magnet, so electrons that pass to the oxide's cations are poorly described."], "work_of_adhesion_J_per_m2": 1.48, "work_to_part_J_per_m2": 1.48, "work_to_part_before_sides_relax_J_per_m2": 1.99, "work_to_part_by_PET_MAD_J_per_m2": 1.17, "given_back_as_sides_relax_J_per_m2": {"film": 0.11, "ceramic": 0.4}, "contact_angle_degrees": 114, "metal_surface_energy_J_per_m2": 2.47, "ceramic_surface_energy_mean_of_both_faces_J_per_m2": 1.31, "first_layer_above_highest_ceramic_atom_angstrom": 1.8, "first_layer_to_nearest_ceramic_atom": {"Ni–O": {"least_angstrom": 1.89, "mean_angstrom": 2.42, "film_atoms": 18, "film_atoms_near_the_least": 8, "near_means_within_angstrom": 0.35}, "Ni–Ti": {"least_angstrom": 2.41, "mean_angstrom": 2.95, "film_atoms": 18, "film_atoms_near_the_least": 6, "near_means_within_angstrom": 0.35}}, "in_the_top_angstrom_of_a_cell_of_the_bare_face": "4 O and 2 Ti", "area_angstrom2": 93.9, "film_principal_strains": [0.0569, -0.0511], "angle_as_laid_between_film_shortest_in_plane_bond_and_face_shortest_repeat_degrees": 0.0, "k_mesh": [5, 2, 1], "electron_barrier_with_HSE06_edges_eV": 0.73, "ceramic_HSE06_gap_on_its_mesh_eV": 3.87, "barrier_range_over_the_middle_atoms_eV": 0.45, "barrier_definition": "The bulk's HSE06 conduction edge, lined up on the electrostatic potential at the slab's middle atoms, less the slab's r²SCAN+rVV10 Fermi level. The range is the span of those atoms' line-ups. That span is between single sites of a thin, relaxed slab, and isn't the mean's error. In 173 test designs the innermost atoms alone moved the mean by at most about 0.25 eV.", "bulk_HSE06_and_r2SCAN_edges_seconds_on_16_CPUs": 169, "crystals": ["TiO₂ is indexed in Pbca, with a = 5.121 Å, b = 9.170 Å, c = 5.443 Å, as DFT relaxed it. It started from the Crystallography Open Database's entry 9009087, which PET-MAD relaxed first."], "structure_relaxed_by_PET_MAD": {"cell_angstrom": [[5.121, 0.0, 0.0], [0.0, 18.339, 0.0], [0.0, 0.0, 28.797]], "elements": ["O", "O", "O", "O", "O", "O", "O", "O", "Ti", "Ti", "Ti", "Ti", "Ti", "Ti", "Ti", "Ti", "O", "O", "O", "O", "O", "O", "O", "O", "O", "O", "O", "O", "O", "O", "O", "O", "Ti", "Ti", "Ti", "Ti", "Ti", "Ti", "Ti", "Ti", "O", "O", "O", "O", "O", "O", "O", "O", "O", "O", "O", "O", "O", "O", "O", "O", "Ti", "Ti", "Ti", "Ti", "Ti", "Ti", "Ti", "Ti", "O", "O", "O", "O", "O", "O", "O", "O", "O", "O", "O", "O", "O", "O", "O", "O", "Ti", "Ti", "Ti", "Ti", "Ti", "Ti", "Ti", "Ti", "O", "O", "O", "O", "O", "O", "O", "O", "Ni", "Ni", "Ni", "Ni", "Ni", "Ni", "Ni", "Ni", "Ni", "Ni", "Ni", "Ni", "Ni", "Ni", "Ni", "Ni", "Ni", "Ni", "Ni", "Ni", "Ni", "Ni", "Ni", "Ni", "Ni", "Ni", "Ni", "Ni", "Ni", "Ni", "Ni", "Ni", "Ni", "Ni", "Ni", "Ni", "Ni", "Ni", "Ni", "Ni", "Ni", "Ni", "Ni", "Ni", "Ni", "Ni", "Ni", "Ni", "Ni", "Ni", "Ni", "Ni", "Ni", "Ni", "Ni", "Ni", "Ni", "Ni", "Ni", "Ni", "Ni", "Ni", "Ni", "Ni", "Ni", "Ni", "Ni", "Ni", "Ni", "Ni", "Ni", "Ni"], "positions_angstrom": [[0.576, 4.658, 5.5], [0.576, 13.828, 5.5], [1.985, 0.072, 5.5], [1.985, 9.242, 5.5], [2.926, 6.68, 5.737], [2.926, 15.849, 5.737], [4.757, 2.095, 5.736], [4.757, 11.265, 5.736], [3.199, 1.218, 6.2], [3.199, 10.387, 6.2], [4.484, 5.803, 6.2], [4.484, 14.973, 6.2], [2.072, 7.882, 6.796], [2.072, 17.052, 6.796], [0.49, 3.297, 6.796], [0.49, 12.467, 6.796], [2.233, 2.518, 7.031], [2.233, 11.688, 7.031], [0.328, 7.103, 7.031], [0.328, 16.273, 7.031], [4.106, 4.498, 7.357], [4.106, 13.668, 7.357], [3.577, 9.082, 7.356], [3.577, 18.252, 7.356], [1.58, 4.518, 8.391], [1.58, 13.688, 8.391], [0.981, 9.103, 8.391], [0.981, 18.272, 8.391], [4.853, 2.433, 8.517], [4.853, 11.602, 8.517], [2.829, 7.018, 8.518], [2.829, 16.188, 8.518], [4.504, 8.009, 8.71], [4.504, 17.179, 8.71], [3.178, 3.425, 8.71], [3.178, 12.594, 8.71], [0.709, 1.182, 9.699], [0.709, 10.352, 9.699], [1.852, 5.767, 9.699], [1.852, 14.937, 9.699], [0.182, 6.699, 9.786], [0.182, 15.868, 9.786], [2.379, 2.114, 9.786], [2.379, 11.284, 9.786], [3.502, 4.675, 9.997], [3.502, 13.845, 9.997], [4.18, 0.09, 9.997], [4.18, 9.26, 9.997], [0.939, 4.684, 11.153], [0.948, 13.846, 11.121], [1.612, 0.103, 11.124], [1.622, 9.256, 11.137], [2.777, 6.711, 11.324], [2.772, 15.886, 11.306], [4.901, 2.138, 11.318], [4.913, 11.294, 11.316], [3.261, 1.183, 11.401], [3.269, 10.353, 11.403], [4.415, 5.757, 11.425], [4.413, 14.929, 11.39], [1.918, 7.998, 12.421], [1.896, 17.173, 12.404], [0.633, 3.419, 12.432], [0.668, 12.588, 12.41], [2.309, 2.45, 12.574], [2.334, 11.602, 12.574], [0.256, 7.019, 12.602], [0.232, 16.188, 12.55], [4.129, 4.493, 12.752], [4.154, 13.657, 12.713], [3.556, 9.066, 12.723], [3.522, 18.248, 12.722], [1.512, 4.45, 13.927], [1.552, 13.645, 13.848], [1.063, 9.07, 13.876], [0.989, 18.208, 13.849], [4.844, 2.446, 14.058], [4.909, 11.657, 14.063], [2.847, 7.031, 14.096], [2.78, 16.218, 14.03], [4.514, 7.987, 14.158], [4.494, 17.077, 14.132], [3.133, 3.307, 14.19], [3.201, 12.547, 14.154], [0.617, 1.191, 15.057], [0.705, 10.412, 15.061], [1.892, 5.813, 15.092], [1.877, 14.982, 15.043], [0.306, 6.834, 15.429], [0.22, 15.846, 15.304], [2.294, 2.017, 15.313], [2.334, 11.362, 15.363], [3.391, 4.566, 15.588], [3.43, 13.856, 15.463], [4.257, -0.011, 15.506], [4.257, 9.31, 15.438], [8.232, 7.666, 17.409], [5.768, 7.594, 17.204], [4.286, 9.662, 17.262], [6.77, 9.684, 17.446], [5.366, 11.768, 17.431], [3.923, 13.782, 17.258], [7.882, 11.687, 17.213], [6.525, 13.779, 17.422], [5.172, 15.812, 17.202], [3.704, 17.888, 17.238], [7.66, 15.85, 17.439], [6.267, 17.877, 17.421], [4.851, 19.914, 17.427], [3.416, 21.981, 17.292], [7.37, 19.954, 17.192], [5.955, 21.946, 17.414], [4.565, 5.633, 17.31], [7.115, 5.623, 17.477], [8.416, 6.217, 19.353], [5.804, 6.204, 19.335], [4.444, 8.243, 19.294], [6.946, 8.228, 19.323], [5.51, 10.301, 19.342], [4.059, 12.334, 19.29], [8.134, 10.261, 19.303], [6.699, 12.306, 19.336], [5.222, 14.356, 19.288], [3.884, 16.405, 19.286], [7.822, 14.374, 19.346], [6.379, 16.395, 19.342], [4.969, 18.448, 19.346], [3.522, 20.499, 19.294], [7.581, 18.427, 19.277], [6.149, 20.452, 19.323], [4.689, 22.505, 19.327], [7.26, 22.504, 19.359], [3.427, 4.76, 21.296], [5.988, 4.76, 21.296], [4.565, 6.797, 21.296], [7.126, 6.797, 21.296], [5.703, 8.835, 21.296], [4.281, 10.873, 21.296], [8.264, 8.835, 21.296], [6.841, 10.873, 21.296], [5.419, 12.91, 21.296], [3.996, 14.948, 21.296], [7.979, 12.91, 21.296], [6.557, 14.948, 21.296], [5.134, 16.986, 21.296], [3.712, 19.024, 21.296], [7.695, 16.986, 21.296], [6.272, 19.024, 21.296], [4.85, 21.061, 21.296], [7.41, 21.061, 21.296], [8.359, 7.477, 23.297], [5.798, 7.477, 23.297], [4.376, 9.514, 23.297], [6.936, 9.514, 23.297], [5.514, 11.552, 23.297], [4.091, 13.59, 23.297], [8.074, 11.552, 23.297], [6.652, 13.59, 23.297], [5.229, 15.627, 23.297], [3.807, 17.665, 23.297], [7.79, 15.627, 23.297], [6.367, 17.665, 23.297], [4.945, 19.703, 23.297], [3.522, 21.74, 23.297], [7.505, 19.703, 23.297], [6.083, 21.74, 23.297], [4.66, 5.439, 23.297], [7.221, 5.439, 23.297]]}, "structure_relaxed_by_DFT": {"cell_angstrom": [[5.121, 0.0, 0.0], [0.0, 18.339, 0.0], [0.0, 0.0, 28.797]], "elements": ["O", "O", "O", "O", "O", "O", "O", "O", "Ti", "Ti", "Ti", "Ti", "Ti", "Ti", "Ti", "Ti", "O", "O", "O", "O", "O", "O", "O", "O", "O", "O", "O", "O", "O", "O", "O", "O", "Ti", "Ti", "Ti", "Ti", "Ti", "Ti", "Ti", "Ti", "O", "O", "O", "O", "O", "O", "O", "O", "O", "O", "O", "O", "O", "O", "O", "O", "Ti", "Ti", "Ti", "Ti", "Ti", "Ti", "Ti", "Ti", "O", "O", "O", "O", "O", "O", "O", "O", "O", "O", "O", "O", "O", "O", "O", "O", "Ti", "Ti", "Ti", "Ti", "Ti", "Ti", "Ti", "Ti", "O", "O", "O", "O", "O", "O", "O", "O", "Ni", "Ni", "Ni", "Ni", "Ni", "Ni", "Ni", "Ni", "Ni", "Ni", "Ni", "Ni", "Ni", "Ni", "Ni", "Ni", "Ni", "Ni", "Ni", "Ni", "Ni", "Ni", "Ni", "Ni", "Ni", "Ni", "Ni", "Ni", "Ni", "Ni", "Ni", "Ni", "Ni", "Ni", "Ni", "Ni", "Ni", "Ni", "Ni", "Ni", "Ni", "Ni", "Ni", "Ni", "Ni", "Ni", "Ni", "Ni", "Ni", "Ni", "Ni", "Ni", "Ni", "Ni", "Ni", "Ni", "Ni", "Ni", "Ni", "Ni", "Ni", "Ni", "Ni", "Ni", "Ni", "Ni", "Ni", "Ni", "Ni", "Ni", "Ni", "Ni"], "positions_angstrom": [[0.576, 4.658, 5.5], [0.576, 13.828, 5.5], [1.985, 0.072, 5.5], [1.985, 9.242, 5.5], [2.926, 6.68, 5.737], [2.926, 15.849, 5.737], [4.757, 2.095, 5.736], [4.757, 11.265, 5.736], [3.199, 1.218, 6.2], [3.199, 10.387, 6.2], [4.484, 5.803, 6.2], [4.484, 14.973, 6.2], [2.072, 7.882, 6.796], [2.072, 17.052, 6.796], [0.49, 3.297, 6.796], [0.49, 12.467, 6.796], [2.233, 2.518, 7.031], [2.233, 11.688, 7.031], [0.328, 7.103, 7.031], [0.328, 16.273, 7.031], [4.106, 4.498, 7.357], [4.106, 13.668, 7.357], [3.577, 9.082, 7.356], [3.577, 18.252, 7.356], [1.58, 4.518, 8.391], [1.58, 13.688, 8.391], [0.981, 9.103, 8.391], [0.981, 18.272, 8.391], [4.853, 2.433, 8.517], [4.853, 11.602, 8.517], [2.829, 7.018, 8.518], [2.829, 16.188, 8.518], [4.504, 8.009, 8.71], [4.504, 17.179, 8.71], [3.178, 3.425, 8.71], [3.178, 12.594, 8.71], [0.709, 1.182, 9.699], [0.709, 10.352, 9.699], [1.852, 5.767, 9.699], [1.852, 14.937, 9.699], [0.182, 6.699, 9.786], [0.182, 15.868, 9.786], [2.379, 2.114, 9.786], [2.379, 11.284, 9.786], [3.502, 4.675, 9.997], [3.502, 13.845, 9.997], [4.18, 0.09, 9.997], [4.18, 9.26, 9.997], [0.944, 4.69, 11.133], [0.955, 13.855, 11.107], [1.608, 0.108, 11.11], [1.617, 9.266, 11.12], [2.771, 6.714, 11.313], [2.766, 15.89, 11.297], [4.91, 2.14, 11.308], [4.922, 11.3, 11.307], [3.266, 1.19, 11.417], [3.275, 10.362, 11.412], [4.413, 5.764, 11.437], [4.412, 14.938, 11.403], [1.906, 8.0, 12.415], [1.886, 17.173, 12.401], [0.652, 3.42, 12.426], [0.688, 12.59, 12.411], [2.317, 2.462, 12.536], [2.345, 11.619, 12.532], [0.248, 7.029, 12.557], [0.224, 16.203, 12.517], [4.129, 4.5, 12.744], [4.155, 13.662, 12.704], [3.557, 9.073, 12.709], [3.526, 18.255, 12.717], [1.51, 4.445, 13.91], [1.551, 13.642, 13.84], [1.066, 9.065, 13.857], [0.999, 18.207, 13.835], [4.85, 2.451, 14.035], [4.921, 11.654, 14.049], [2.833, 7.045, 14.083], [2.78, 16.222, 14.02], [4.503, 8.002, 14.15], [4.482, 17.089, 14.144], [3.154, 3.327, 14.194], [3.226, 12.561, 14.154], [0.626, 1.201, 15.031], [0.728, 10.412, 15.048], [1.877, 5.819, 15.075], [1.878, 14.985, 15.039], [0.283, 6.822, 15.367], [0.232, 15.875, 15.272], [2.285, 2.047, 15.287], [2.351, 11.362, 15.301], [3.425, 4.597, 15.535], [3.456, 13.876, 15.426], [4.244, 0.026, 15.477], [4.251, 9.316, 15.411], [8.19, 7.658, 17.414], [5.748, 7.586, 17.209], [4.276, 9.65, 17.271], [6.743, 9.674, 17.459], [5.362, 11.735, 17.426], [3.925, 13.749, 17.264], [7.895, 11.662, 17.21], [6.508, 13.757, 17.421], [5.151, 15.79, 17.217], [3.704, 17.848, 17.242], [7.655, 15.815, 17.439], [6.286, 17.851, 17.412], [4.865, 19.888, 17.418], [3.441, 21.952, 17.287], [7.398, 19.918, 17.203], [5.965, 21.926, 17.398], [4.552, 5.624, 17.286], [7.102, 5.601, 17.473], [8.419, 6.208, 19.353], [5.814, 6.199, 19.346], [4.44, 8.228, 19.299], [6.953, 8.231, 19.345], [5.51, 10.298, 19.358], [4.08, 12.322, 19.308], [8.127, 10.256, 19.317], [6.709, 12.302, 19.335], [5.235, 14.348, 19.308], [3.87, 16.389, 19.3], [7.823, 14.358, 19.346], [6.375, 16.395, 19.354], [4.972, 18.431, 19.348], [3.541, 20.472, 19.311], [7.565, 18.418, 19.294], [6.146, 20.453, 19.324], [4.7, 22.496, 19.323], [7.276, 22.487, 19.357], [3.424, 4.767, 21.323], [5.985, 4.767, 21.323], [4.562, 6.805, 21.323], [7.123, 6.805, 21.323], [5.7, 8.843, 21.323], [4.278, 10.88, 21.323], [8.261, 8.843, 21.323], [6.838, 10.88, 21.323], [5.416, 12.918, 21.323], [3.993, 14.956, 21.323], [7.976, 12.918, 21.323], [6.554, 14.956, 21.323], [5.131, 16.993, 21.323], [3.709, 19.031, 21.323], [7.692, 16.993, 21.323], [6.269, 19.031, 21.323], [4.847, 21.069, 21.323], [7.407, 21.069, 21.323], [8.356, 7.484, 23.324], [5.795, 7.484, 23.324], [4.373, 9.522, 23.324], [6.933, 9.522, 23.324], [5.511, 11.56, 23.324], [4.088, 13.597, 23.324], [8.071, 11.56, 23.324], [6.649, 13.597, 23.324], [5.226, 15.635, 23.324], [3.804, 17.673, 23.324], [7.787, 15.635, 23.324], [6.364, 17.673, 23.324], [4.942, 19.71, 23.324], [3.519, 21.748, 23.324], [7.502, 19.71, 23.324], [6.08, 21.748, 23.324], [4.657, 5.446, 23.324], [7.218, 5.446, 23.324]]}, "run_times": ["search of a film's placings with PET-MAD (168 atoms): 141 s on 16 vCPUs (AMD EPYC).", "r²SCAN+rVV10 relaxation of a slab (168 atoms): 1,110 s on 60 vCPUs (AMD EPYC).", "r²SCAN+rVV10 relaxation of a slab, 4 runs (72 to 96 atoms): 77 to 759 s each on 16 vCPUs (AMD EPYC).", "r²SCAN+rVV10 levels of a slab (168 atoms): 566 s on 60 vCPUs (Intel Xeon)."]}